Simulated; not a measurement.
{"formula": "Fe5As", "space_group": "Cmmm", "property": "magnetic moments under pressure", "method": {"name": "r²SCAN, from cells of slightly less and more volume with the shape and atoms relaxed, at 0 K", "program": "dft", "known_error": "In our tests of r²SCAN on three strongly magnetic metals, the net moment's fall with pressure was within 12% of the measured one in two of them, but three times too small in YFe₂, and in 29 crystals whose d ln m/d ln V was 1 or more, another meta-GGA found no magnetic order in half, and typically differed by a factor of two in the rest."}, "notes": ["The remaining notes are on the crystal's structure and ground state.", "r²SCAN puts the magnetic metals Cr, Fe and Co too low in energy beside many of their compounds, so one that has been made can seem unstable, most of all where that element is among its competing phases.", "r²SCAN can give a metal moments that are too large, or that the real one lacks, and can choose the wrong order."], "caution": "Some of these results are doubtful; see the notes after them.", "structure": {"cell": {"a": 3.179, "b": 11.742, "c": 3.953}, "sites": [["Fe", "2a", 0, 0, 0], ["Fe", "4i", 0, 0.3336, 0], ["Fe", "4j", 0, 0.1684, 0.5], ["As", "2c", 0.5, 0, 0.5]], "relaxed_in": "r²SCAN", "starting_structure": "a calculated one from the Alexandria database"}, "values": {"log_moment_slope_with_log_volume": 0.75, "hydrostatic_bulk_modulus_GPa": 137}, "ground_state": {"method": "r²SCAN", "program": "dft", "energy_above_hull_meV_per_atom": 40, "magnetic_order": "ferromagnetic"}, "notes_on_the_results": {"notes": ["With 2% less and more volume (steps of 0.02 in ln V), and the shape and atoms relaxed, in the same magnetic order, the pressure changes by +2.87 and −2.63 GPa, which is a bulk modulus of 137 GPa. Each 1% of volume changes a by 0.68%, b by 0.18% and c by 0.14%.", "The integral of the spin density's size, which is 2.45 μB per atom, changes by −1.53% when squeezed and by +1.46% when stretched, so d ln m/d ln V is 0.75. The net moment changes by −0.214 and +0.204 μB per formula unit.", "Its elastic constants didn't settle whether the structure is mechanically stable, and these results are for it with its symmetry kept."]}, "run_times": {"this_property": ["r²SCAN relaxation in a fixed cell, 8 runs (6 atoms, 1,536 k-points, spin-polarised): from 23 s to 41 s (both of those: 3 steps) on 16 vCPUs (Intel Xeon), summing to 4.2 min."]}}